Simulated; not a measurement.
{"formula": "Sr2PdSn", "space_group": "Amm2", "property": "relaxed structure and formation energy", "method": {"name": "r²SCAN", "program": "dft", "known_error": "On alloys and other crystals with few anions or none in our tests, it missed measured formation enthalpies by 0.05 eV per atom and volumes by 1.5% on average. Its competing phases and elements may have used any of our builds. Put on one zero, their energies agreed within 0.13 meV per atom in nine of ten, but about one magnetic run in fifty ended in another state."}, "notes": ["A learned potential took the relaxation's first steps, and DFT finished it. No distortion of lower symmetry was looked for, except any that an order of spins or orbitals brings, so the crystal may be unstable against one.", "The values with spin–orbit coupling rest on a further run, with no atom moved. All the others leave it out.", "The hull is built from a list of measured and predicted phases of these elements, in the same method. Most of those were relaxed by a learned potential and then loosely by DFT, which in a few left the potential's cell as it was.", "In our tests the cohesive energies of 22 transition metals missed by 0.4 eV per atom on average, and a compound carries its elements' errors in proportion.", "The states at the Fermi level are averaged over about 0.1 eV.", "A label such as Sr1 counts that element's sites, in the structure's order.", "The formation energy is relative to fcc Sr (ferromagnetic in r²SCAN, unlike the real metal; the moments lower that metal by about 8 meV per Sr atom), fcc Pd (ferromagnetic in r²SCAN, unlike the real metal; the moments lower that metal by about 10 meV per Pd atom) and grey Sn.", "Our list of phases has no other structure of this formula, so none was compared.", "r²SCAN puts grey tin, the reference for Sn, about 0.1 eV per atom too far below white tin, the metal (against the real difference in Mehl et al., arXiv:2010.07168). So a metal's formation energy can be about 0.1 eV too high for each Sn atom, as our fit to measured intermetallics also finds, with a wide scatter. That changes its energy above the hull only where elemental Sn is a competing phase."], "values": {"formation_energy_eV_per_atom": -0.668, "energy_above_hull_meV_per_atom": 106, "cohesive_energy_eV_per_atom": 3.41, "band_gap_eV": 0.0, "states_at_fermi_level_per_eV_per_atom": 0.6, "unenhanced_sommerfeld_coefficient_mJ_per_K2_per_mol_of_atoms": 1.41, "density_g_per_cm3": 5.16, "volume_Å3_per_atom": 32.2, "magnetic_order": "none", "formation_energy_with_spin_orbit_eV_per_atom": -0.667, "band_gap_with_spin_orbit_eV": 0.0, "states_at_fermi_level_with_spin_orbit_per_eV_per_atom": 0.59, "dimensions_of_bonding": 3, "is_polar": true, "nearest_neighbours_Å": {"Pd–Sn": 2.67, "Sr–Pd": 3.28, "Sr–Sn": 3.29}, "neighbours": {"Sr1": "3 Pd (1 at 3.28 and 2 at 3.35 Å), 4 Sn at 3.56 Å and 6 Sr (2 at 3.95 and 4 at 4.15 Å)", "Sr2": "3 Sn (2 at 3.29 and 1 at 3.36 Å), 4 Pd at 3.53 Å and 6 Sr (2 at 3.95 and 4 at 4.15 Å)", "Pd": "2 Sn at 2.67 Å (124° apart) and 7 Sr (1 at 3.28, 2 at 3.35 and 4 at 3.53 Å)", "Sn": "2 Pd at 2.67 Å (124° apart) and 7 Sr (2 at 3.29, 1 at 3.36 and 4 at 3.56 Å)"}, "lowest_mixture_of_other_formulas": [{"formula": "Sr2Pd2Sn", "space_group": "Fdd2", "share_of_atoms": 0.625, "formation_energy_eV_per_atom": -0.787, "structure_is_from": "our own calculations"}, {"formula": "Sr2Sn", "space_group": "Pnma", "share_of_atoms": 0.375, "formation_energy_eV_per_atom": -0.753, "structure_is_from": "the Materials Project"}], "energy_above_that_mixture_meV_per_atom": 106}, "structure": {"cell": {"a": 4.709, "b": 4.943, "c": 11.067}, "sites": [["Sr", "2a", 0, 0, 0], ["Sr", "2b", 0.5, 0, 0.2869], ["Pd", "2a", 0, 0, 0.7039], ["Sn", "2b", 0.5, 0, 0.5904]], "relaxed_in": "r²SCAN", "before_relaxation": {"source": "a calculated one from the Alexandria database", "space_group": "Amm2", "cell": {"a": 4.689, "b": 4.922, "c": 11.247}, "sites": [["Sr", "2a", 0, 0, 0], ["Sr", "2b", 0.5, 0, 0.2865], ["Pd", "2a", 0, 0, 0.7071], ["Sn", "2b", 0.5, 0, 0.588]]}}, "notes_on_the_results": {"notes": ["No lower state came from starting with parallel or opposed spins. The first, coarse run had moments, which died in the relaxation."]}, "run_times": {"relaxation_and_ground_state": ["The learned potential PET-MAD, first guess at the structure, which DFT may not use (4 atoms): 12 s on 4 vCPUs (AMD EPYC).", "r²SCAN single point, 8 runs: from 9 s (4 atoms, 80 k-points, spin-polarised) to 39 s (8 atoms, 128 k-points, spin-polarised, light settings) on 4 vCPUs, summing to 2.6 min.", "r²SCAN single point (8 atoms, 128 k-points, spin-polarised, light settings): 13 s on 16 vCPUs (AMD EPYC).", "r²SCAN relaxation, 2 runs (4 atoms): 14 s (288 k-points, spin-polarised, 10 steps) and 27 s (1,760 k-points, 7 steps) on 16 vCPUs (AMD EPYC).", "r²SCAN single point with band energies (4 atoms, 420 k-points, bands at 284 k-points): 27 s on 4 vCPUs (AMD EPYC).", "r²SCAN single point with density of states (4 atoms, 1,296 k-points): 47 s on 4 vCPUs (AMD EPYC).", "r²SCAN+SOC single point with density of states (4 atoms, 1,296 k-points): 41 s on 16 vCPUs (AMD EPYC).", "Together these used 41 vCPU-minutes."]}}